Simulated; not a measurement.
{"formula": "Ni7Pd5", "space_group": "C2/m", "property": "Bader charges", "method": {"name": "r²SCAN, with Bader's analysis of the density", "program": "our DFT code", "known_error": "In our tests on over 100 crystals, our DFT code's and VASP's mean charges of an element differed by 0.01 e in the median, and by about 0.3 e at most, in perchlorates, where our DFT code's match a calculation with all the electrons."}, "notes": ["Sites are numbered by element in the order of the structure's list, and are given only where an element's atoms differ by 0.05 e or more.", "A Bader charge is not an oxidation state: in a salt it's usually smaller, and in an alloy it also counts how the atoms share the space.", "Our own script averages the atoms' charges, and gives any maximum of the density on a bond between two like atoms of a non-metal or metalloid to those atoms.", "Electrons between the atoms, as in an electride, count as an atom's unless the density has a maximum there.", "The remaining notes are on the crystal's structure and ground state.", "r²SCAN can give a metal moments that are too large, or that the real one lacks, and can choose the wrong order."], "values": {"mean_charges_e": {"Ni": 0.2, "Pd": -0.27}, "charges_of_unlike_sites_e": {"Ni1": 0.26, "Ni2": 0.18, "Ni3": 0.22, "Ni4": 0.16, "Pd1": -0.31, "Pd2": -0.3, "Pd3": -0.23}, "mean_basin_volumes_Å3": {"Ni": 11.1, "Pd": 14.9}}, "structure": {"cell": {"a": 13.344, "b": 2.651, "c": 9.717, "beta": 117.99}, "sites": [["Ni", "2a", 0, 0, 0], ["Ni", "4i", 0.1296, 0, 0.7455], ["Ni", "4i", 0.1661, 0, 0.495], ["Ni", "4i", 0.4705, 0, 0.7446], ["Pd", "2d", 0, 0.5, 0.5], ["Pd", "4i", 0.1994, 0, 0.258], ["Pd", "4i", 0.3404, 0, 0.0082]], "relaxed_in": "r²SCAN", "starting_structure": "a calculated one from the Alexandria database"}, "ground_state": {"method": "r²SCAN", "program": "our DFT code", "energy_above_hull_meV_per_atom": 68, "magnetic_order": "ferromagnetic"}, "run_times": {"this_property": ["Our DFT code, r²SCAN single point with Bader charges (12 atoms, 576 k-points, spin-polarised): 1.9 min on 16 vCPUs (AMD EPYC)."]}}